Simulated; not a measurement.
{"formula": "V5Ru", "space_group": "Cmmm", "property": "magnetic moments under pressure", "method": {"name": "r²SCAN, from cells of slightly less and more volume with the shape and atoms relaxed, at 0 K", "program": "dft", "known_error": "In our tests of r²SCAN on three strongly magnetic metals, the net moment's fall with pressure was within 12% of the measured one in two of them, but three times too small in YFe₂, and in 29 crystals whose d ln m/d ln V was 1 or more, another meta-GGA found no magnetic order in half, and typically differed by a factor of two in the rest."}, "caution": "Some of these results are doubtful; see the notes after them.", "values": {"log_moment_slope_with_log_volume": null, "hydrostatic_bulk_modulus_GPa": 212}, "structure": {"cell": {"a": 4.222, "b": 8.942, "c": 4.179}, "sites": [["V", "2a", 0, 0, 0], ["V", "4i", 0, 0.3317, 0], ["V", "4j", 0, 0.1639, 0.5], ["Ru", "2c", 0.5, 0, 0.5]], "relaxed_in": "r²SCAN", "starting_structure": "a calculated one from the Open Quantum Materials Database"}, "ground_state": {"method": "r²SCAN", "program": "dft", "energy_above_hull_meV_per_atom": 1, "magnetic_order": "ferromagnetic", "kind_of_order_is_decided_in_this_method": false}, "notes_on_the_results": {"notes": ["With 2% less and more volume (steps of 0.02 in ln V), and the shape and atoms relaxed, in the same magnetic order, the pressure changes by +4.39 and −4.09 GPa, which is a bulk modulus of 212 GPa. Each 1% of volume changes a by 0.26%, b by 0.33% and c by 0.41%.", "The moments are lost when squeezed, so no slope is given. From the squeezed cell to the stretched one, the integral of the spin density's size is 0.000, 0.134 and 0.190 μB per atom.", "Its elastic constants didn't settle whether the structure is mechanically stable, and these results are for it with its symmetry kept.", "The remaining notes are on the crystal's structure and ground state.", "The magnetic order is undecided, since the lowest states are too close to rank with confidence. DFT often gives a metal weak moments that the real one lacks, so this one's may not be real."]}, "run_times": {"this_property": ["r²SCAN relaxation in a fixed cell, 10 runs (6 atoms, 1,152 k-points, spin-polarised): from 15 s (1 step) to 32 s (3 steps) on 16 vCPUs (AMD EPYC), summing to 3.9 min."]}}